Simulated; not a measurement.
{"formula": "SrAu2F8", "space_group": "I-4", "property": "electric field gradients and quadrupole couplings", "method": {"name": "r²SCAN", "program": "dft", "known_error": "These runs use's own PAW data, which differ from the ground state's."}, "notes": ["The gradients are for atoms at rest. Vzz is the tensor's principal value of largest size. A coupling is the size of eQVzz/h, for the isotope's tabulated quadrupole moment Q (Stone, IAEA, INDC(NDS)-0833, 2021). A site's number counts its element's sites in the structure's order.", "Spin–orbit coupling is left out, which can move the gradients at and beside Au. In our tests it moved some heavy elements' by next to nothing, and Bi's in Bi₂Se₃ by over half.", "The remaining notes are on the crystal's structure and ground state.", "In our tests on compounds of Rh, Ir, Pd, Pt or Au with oxygen or a halogen, the gap in r²SCAN was typically 30 to 50% narrower than HSE06's, which may itself be too wide.", "With spin–orbit coupling a gap in r²SCAN is usually too narrow, so it needn't be nearer the real one than the gap without."], "caution": "The crystal's structure or ground state is in some doubt; see the notes after the results.", "structure": {"cell": {"a": 9.549, "c": 7.326}, "sites": [["Sr", "2a", 0, 0, 0], ["Sr", "2c", 0, 0.5, 0.25], ["Au", "8g", 0.1651, 0.225, 0.6226], ["F", "8g", 0.0142, 0.8347, 0.7173], ["F", "8g", 0.0509, 0.7604, 0.2828], ["F", "8g", 0.1005, 0.5904, 0.9618], ["F", "8g", 0.1532, 0.2247, 0.0252]], "relaxed_in": "r²SCAN", "starting_structure": "a calculated one from the Open Quantum Materials Database"}, "values": {"sites": {"Sr1": {"Vzz_1e21_V_per_m2": -0.47, "asymmetry": 0.0, "isotope": "87Sr", "quadrupole_coupling_size_MHz": 3.46, "highest_NQR_line_MHz": 0.576}, "Sr2": {"Vzz_1e21_V_per_m2": -3.29, "asymmetry": 0.0, "isotope": "87Sr", "quadrupole_coupling_size_MHz": 24.3, "highest_NQR_line_MHz": 4.04}, "Au": {"Vzz_1e21_V_per_m2": -18.5, "asymmetry": 0.2, "Vzz_axis": "at 87° to its shortest bond (to F)", "isotope": "197Au", "quadrupole_coupling_size_MHz": 245, "highest_NQR_line_MHz": 123}, "F1": {"Vzz_1e21_V_per_m2": 22.2, "asymmetry": 0.13}, "F2": {"Vzz_1e21_V_per_m2": 21.0, "asymmetry": 0.11}, "F3": {"Vzz_1e21_V_per_m2": 23.7, "asymmetry": 0.06}, "F4": {"Vzz_1e21_V_per_m2": 22.0, "asymmetry": 0.02}}}, "ground_state": {"method": "r²SCAN", "program": "dft", "energy_above_hull_meV_per_atom": 0, "magnetic_order": "none"}, "notes_on_the_results": {"notes": ["By Löwdin's projections in the DFT code, Au's d orbitals hold 8.82 electrons, and dxy + dx²−y² − (dxz + dyz)/2 − dz² is −0.90, with z along the axis of Vzz. These counts move charge from anions to cations, so they compare only between sites with like neighbours, and to about 0.03 electron. A positive imbalance makes Vzz more positive, but uneven p orbitals, which aren't counted, often outweigh it.", "The gradient at Au is less sure than the known error says. Those of linear gold(I) were 11 to 38% too small, and those of square-planar gold(III) up to 1.9 mm/s off, most of all where the measured one is near zero.", "The remaining notes are on the crystal's structure and ground state.", "Learned potentials relaxed some other structures of this formula and put them higher, and DFT didn't calculate them, so one may still be lower."]}, "run_times": {"this_property": ["r²SCAN single point with electric field gradients (22 atoms, 108 k-points): 26 s on 4 vCPUs (Intel Xeon).", "r²SCAN single point (22 atoms, 108 k-points): 43 s on 4 vCPUs (AMD EPYC).", "Together these used 4.6 vCPU-minutes."]}}